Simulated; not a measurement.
{"formula": "KCoZrS3", "space_group": "P2_1/m", "property": "orbital make-up of the electronic states", "method": {"name": "r²SCAN, with Löwdin's projections of the states", "program": "our DFT code", "known_error": "In our tests on 61 crystals, our DFT code and VASP agreed within 0.05 eV on a centre and 1 point on a share nine times in ten, but another choice of orbitals often changes a share by 10 to 60% of itself, and typically moves a centre by 0.1 eV, or by 0.3 for an early metal's d and 0.7 for a metal's p."}, "notes": ["Our DFT code projects the states on free atoms' orbitals, made orthogonal by Löwdin's method, and our own script averages over energy, so counts and shares are approximate.", "A shell's centre is the mean energy of the middle 80% of its filled states, over all its element's atoms, and its marks are the means around their 10% and 90% points. Its count includes its share of the bonds, so a formally empty shell has one too.", "Energies are from the valence-band top, and states are counted down to −12 eV, or −17 for K 3p, Zr 4d and S 3p. A shell may have gaps between its marks, so its centre is a mean and needn't be a level. Weight in a distant band can pull a mark far out, and the centre too.", "The shares of the highest filled and the lowest empty state are means over any states that are degenerate with them. Those within 0.3 eV can differ, since a flatter band nearby can outweigh that state.", "The rest of the states lies in shells that aren't named, such as most elements' outer s, or in no orbital, as between the atoms. Most metals' empty p shells aren't projected on, so their neighbours' counts and shares take in part of that weight.", "The remaining notes are on the crystal's structure and ground state.", "r²SCAN's large moments can open a gap in a chalcogenide or pnictide of Fe, Co or Ni that is really a metal, as FeSe is, though a real gap may also be over twice as wide.", "r²SCAN can choose the wrong magnetic order, or give one to a crystal that really has none."], "values": {"filled_shells": {"K 3p": {"electrons_per_atom": 6.0, "centre_eV": -14.42, "lower_mark_eV": -14.6, "upper_mark_eV": -14.0}, "Co 3d": {"electrons_per_atom": 7.7, "centre_eV": -2.29, "lower_mark_eV": -4.7, "upper_mark_eV": -0.6}, "Zr 4d": {"electrons_per_atom": 2.7, "centre_eV": null, "lower_mark_eV": null, "upper_mark_eV": -1.0}, "S 3p": {"electrons_per_atom": 4.8, "centre_eV": -3.62, "lower_mark_eV": -5.2, "upper_mark_eV": -1.6}}, "shares_within_0.3_eV_of_the_valence_band_top_percent": {"Co 3d": 50, "S 3p": 29, "Zr 4d": 15, "the rest": 5}, "shares_within_0.3_eV_of_the_conduction_band_bottom_percent": {"Zr 4d": 67, "S 3p": 13, "Co 3d": 10, "the rest": 10}, "shares_of_the_highest_filled_state_percent": {"Co 3d": 47, "S 3p": 33, "Zr 4d": 15, "the rest": 6}, "shares_of_the_lowest_empty_state_percent": {"Zr 4d": 72, "S 3p": 10, "Co 3d": 7, "the rest": 12}}, "structure": {"cell": {"a": 8.527, "b": 3.707, "c": 9.134, "beta": 111.44}, "sites": [["K", "2e", 0.2213, 0.25, 0.2454], ["Co", "2e", 0.0808, 0.25, 0.6048], ["Zr", "2e", 0.6871, 0.25, 0.1642], ["S", "2e", 0.1166, 0.25, 0.864], ["S", "2e", 0.5338, 0.25, 0.8519], ["S", "2e", 0.7898, 0.25, 0.4613]], "relaxed_in": "r²SCAN", "starting_structure": "a calculated one from the Alexandria database"}, "ground_state": {"method": "r²SCAN", "program": "our DFT code", "energy_above_hull_meV_per_atom": 0, "magnetic_order": "antiferromagnetic"}, "notes_on_the_results": {"notes": ["Part of Zr 4d lies far down, among the s bands, which pull its lower mark down to −10.3 eV, and can pull its centre too, which comes out at −3.91 eV, so neither is given as a value.", "The highest energy at which K 3p holds most of the states is −14.15 eV, with no empty range between that and the next filled states.", "The remaining notes are on the crystal's structure and ground state.", "Against the structure on which the magnetic orders were first compared, the lowest one's relaxation shifts atoms by up to 0.09 Å."]}, "run_times": {"this_property": ["Our DFT code, r²SCAN single point with density of states (12 atoms, 128 k-points, 735-point k-mesh for the density of states, spin-polarised): 3.1 min on 16 vCPUs (Intel Xeon)."]}}